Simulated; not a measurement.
{"formula": "V3O5", "space_group": "P-1", "property": "barrier to an ion's migration", "of": {"ion": "O", "charge": -2, "mechanism": "vacancy", "path": "the easiest"}, "method": {"name": "r²SCAN+U (U = 1 eV on V) in a supercell, on paths from nudged elastic bands in the learned potential PET-OMat", "program": "The DFT code, with UPET 0.3.1 and ASE 3.30 for the paths", "known_error": "For doubly charged ions in magnets we have compared only two barriers with measurements, and r²SCAN+U was within the measured range for Co in CoO, and 0.4 eV above it for Ni in NiO, where half of that came from a saddle that ended in a higher electronic state."}, "notes": ["The search ran in the learned potential PET-OMat, in a supercell of 128 atoms that repeats every 11.1 Å, with the crystal's lattice held. The vacancy is made by removing O²⁻, against a uniform background charge.", "The remaining notes are on the crystal's structure and ground state.", "In our tests on oxides, the gap in r²SCAN with a U missed measured ones by 0.5 eV on average, and was about as often too wide as too narrow.", "r²SCAN+U can choose the wrong magnetic order, or give one to a crystal that really has none.", "With a U, an order of the d orbitals can distort a crystal far more than it really does."], "values": {"barrier_eV": null}, "structure": {"cell": {"a": 5.086, "b": 5.62, "c": 6.948, "alpha": 108.93, "beta": 90.8, "gamma": 116.69}, "sites": [["V", "1a", 0, 0, 0], ["V", "1b", 0, 0, 0.5], ["V", "2i", 0.3618, 0.733, 0.2758], ["V", "2i", 0.3721, 0.738, 0.7769], ["O", "2i", 0.0502, 0.3957, 0.1647], ["O", "2i", 0.1926, 0.9921, 0.2485], ["O", "2i", 0.2673, 0.8333, 0.5516], ["O", "2i", 0.3471, 0.3728, 0.6613], ["O", "2i", 0.4168, 0.1532, 0.939]], "relaxed_in": "r²SCAN+U (U = 1 eV on V)", "starting_structure": "a calculated one from the Materials Project"}, "ground_state": {"method": "r²SCAN+U", "program": "dft", "energy_above_hull_meV_per_atom": 0, "magnetic_order": "ferromagnetic"}, "notes_on_the_results": {"notes": ["No barrier is given, since with the charge of O as a simple ion, the vacancy's supercell has no gap left, so either that isn't its charge or the supercell is too small.", "As the potential relaxes it in this supercell, without DFT, the vacancy is lowest at O3. It is 0.03 eV higher at O4, 0.05 eV higher at O1, 0.16 eV higher at O5 and 0.21 eV higher at O2. In r²SCAN+U, O3 is the lowest, and O2 is 0.18 eV higher, O5 is 0.18 eV higher, O4 is 0.25 eV higher and O1 is 0.28 eV higher.", "Energies are counted from the vacancy's lowest form, and the potential's values, in the same supercell, are in brackets. Those values and all of the potential's other figures below come from structures that the potential relaxed and DFT didn't. The vacancy's hops calculated in r²SCAN+U are one from O3 to O1, of 2.77 Å, with its saddle at 0.69 eV (0.94); one from O3 to O4, of 2.97 Å, at 0.84 eV (0.98); one from O2 to O1, of 2.89 Å, at 0.93 eV (1.01); one from O2 to O4, of 2.82 Å, at 1.07 eV (1.06).", "The potential's own energies, on structures that it relaxed and DFT didn't, give 1.06 eV in this supercell. DFT has no energy for the saddle that limits the path, so none of its figures counts as a value.", "In the supercell the potential has 1.06 eV for the saddle that limits its own easiest path, and on the same structures, with no atom moved, a second potential, MACE-MPA-0, has 0.92 eV.", "The remaining notes are on the crystal's structure and ground state.", "The crystal's relaxation began in space group C2/c with 16 atoms in the primitive cell, and didn't keep that symmetry.", "The gap depends on the magnetic order: on the k-points of the final runs in r²SCAN+U, an order with opposed spins at +9.7 meV per V has a gap about 0.3 eV wider than the given order's."]}, "run_times": {"this_property": ["The learned potential PET-OMat, relaxations and nudged elastic bands for a vacancy's hops, then single points of the smaller cell in MACE-MPA-0 (127 atoms, at least 23 paths, minima and saddles relaxed again with 255 atoms): 3.1 h on 16 vCPUs (AMD EPYC).", "The learned potential PET-OMat, finite-difference Hessian to precondition DFT's steps, 9 runs (127 atoms): 2.6 to 2.9 min each on 4 vCPUs (AMD EPYC), summing to 24 min.", "r²SCAN+U single point, 43 runs (127 atoms, 8 k-points, spin-polarised, charged cell): 2.6 to 5.6 min each on 16 vCPUs (AMD EPYC), summing to 2.8 h.", "Together these used 97 vCPU-hours."]}}